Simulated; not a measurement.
{"formula": "C16H9MnO6", "space_group": "P-1", "property": "spin–orbit splittings at the band edges", "method": {"name": "r²SCAN with spin–orbit coupling", "program": "dft", "known_error": "In our tests on 11 semiconductors with no atom heavier than tellurium, r²SCAN's split-off energies were typically 5% under the measured ones (in Carrier and Wei, arXiv:cond-mat/0403409), while its gaps are usually too narrow, and its spin splittings have had only one test against measurement (Sakano et al., arXiv:1205.3005)."}, "notes": ["The bands, and so the gap, were made self-consistent with spin–orbit coupling, with no atom moved.", "The crystal has an inversion, which with time reversal keeps every level twofold, so no band's spins are split.", "Coordinates of k are in the reciprocal axes of the conventional cell.", "The remaining notes are on the crystal's structure and ground state.", "In a crystal of molecules, the gap in r²SCAN+rVV10 was typically 35 to 45% narrower than by G₀W₀ in our tests."], "values": {"r²SCAN_gap_without_the_coupling_eV": 2.53, "r²SCAN_gap_with_the_coupling_eV": 2.52, "valence_top_at": "near k = (0.08, 0, 0)", "conduction_bottom_at": "near k = (−0.42, 0.46, 0.58)", "valence_spin_splitting_meV": 0, "valence_spin_splitting_coefficient_α_eV_Å": 0, "conduction_spin_splitting_meV": 0, "conduction_spin_splitting_coefficient_α_eV_Å": 0}, "structure": {"cell": {"a": 6.282, "b": 6.741, "c": 17.87, "alpha": 88.43, "beta": 97.85, "gamma": 115.27}, "sites": [["Mn", "2i", 0.03, 0.3174, 0.1393], ["H", "2i", 0.0054, 0.8261, 0.3318], ["H", "2i", 0.0976, 0.3956, 0.4877], ["H", "2i", 0.1706, 0.1584, 0.8554], ["H", "2i", 0.1993, 0.1387, 0.5783], ["H", "2i", 0.326, 0.9427, 0.7682], ["H", "2i", 0.3039, 0.0639, 0.1546], ["H", "2i", 0.3201, 0.1638, 0.3995], ["H", "2i", 0.4455, 0.4128, 0.2467], ["H", "2i", 0.4905, 0.5253, 0.3581], ["C", "2i", 0.0218, 0.4587, 0.3008], ["C", "2i", 0.02, 0.251, 0.0432], ["C", "2i", 0.0619, 1.0116, 0.8211], ["C", "2i", 0.0561, 0.292, 0.2586], ["C", "2i", 0.1442, 0.8987, 0.7759], ["C", "2i", 0.1809, 0.8369, 0.3514], ["C", "2i", 0.1904, 0.1069, 0.1843], ["C", "2i", 0.2133, 0.6129, 0.8826], ["C", "2i", 0.2267, 0.6558, 0.3381], ["C", "2i", 0.233, 0.7596, 0.5499], ["C", "2i", 0.2448, 0.5874, 0.1279], ["C", "2i", 0.2639, 0.2927, 0.2329], ["C", "2i", 0.3558, 0.0247, 0.3883], ["C", "2i", 0.3719, 0.1452, 0.5997], ["C", "2i", 0.4181, 0.9645, 0.588], ["C", "2i", 0.4515, 0.6653, 0.3637], ["O", "2i", 0.017, 0.7489, 0.5396], ["O", "2i", 0.0171, 0.2135, 0.9805], ["O", "2i", 0.1816, 0.5643, 0.6959], ["O", "2i", 0.2817, 0.6121, 0.53], ["O", "2i", 0.3718, 0.568, 0.8952], ["O", "2i", 0.3905, 0.7616, 0.122]], "relaxed_in": "r²SCAN+rVV10", "starting_structure": "a measured one from the Crystallography Open Database"}, "ground_state": {"method": "r²SCAN+rVV10", "program": "dft", "energy_above_hull_meV_per_atom": 278, "magnetic_order": "none"}, "notes_on_the_results": {"notes": ["Without the coupling, neither edge is a threefold level that lies clear of the other bands, so no split-off energy is given.", "The remaining notes are on the crystal's structure and ground state.", "Its volume ends 8% smaller than in the measured structure from which it began. The calculation leaves out thermal and zero-point expansion."]}, "run_times": {"this_property": ["r²SCAN single point, 2 runs (64 atoms): 8 s (16 k-points) and 21 s (60 k-points) on 16 vCPUs (AMD EPYC).", "r²SCAN single point with band energies, 3 runs (64 atoms, 16 k-points): from 14 s (bands at 15 k-points) to 31 s (bands at 45 k-points) on 16 vCPUs, summing to 67 s.", "r²SCAN+SOC single point with band energies (64 atoms, 16 k-points, with a search for the band edges over many further k-points): 74 s on 16 vCPUs (Intel Xeon).", "Together these used 45 vCPU-minutes."]}}